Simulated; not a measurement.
{"formula": "SmPd3S4", "space_group": "Pm-3n", "property": "orbital make-up of the electronic states", "method": {"name": "r²SCAN, with Löwdin's projections of the states", "program": "our DFT code", "known_error": "In our tests on 61 crystals, our DFT code and VASP agreed within 0.05 eV on a centre and 1 point on a share nine times in ten, but another choice of orbitals often changes a share by 10 to 60% of itself, and typically moves a centre by 0.1 eV, or by 0.3 for an early metal's d and 0.7 for a metal's p."}, "notes": ["Our DFT code projects the states on free atoms' orbitals, made orthogonal by Löwdin's method, and our own script averages over energy, so counts and shares are approximate.", "A shell's centre is the mean energy of the middle 80% of its filled states, over all its element's atoms, and its marks are the means around their 10% and 90% points. Its count includes its share of the bonds, so a formally empty shell has one too.", "Energies are from the Fermi level, and states are counted down to −12 eV, or −17 for Sm 5d and S 3p. A shell may have gaps between its marks, so its centre is a mean and needn't be a level. Weight in a distant band can pull a mark far out, and the centre too.", "Densities of states are of both spins, and are converged to about 5%, except beside narrow peaks and in dips. Those at the Fermi level are averaged over about 0.1 eV, so beside a steep edge they take in its tail.", "The rest of the states lies in shells that aren't named, such as most elements' outer s, or in no orbital, as between the atoms. Most metals' empty p shells aren't projected on, so their neighbours' counts and shares take in part of that weight.", "The d shell of Sm is wide enough to take in part of the neighbours' states, so its weight in the filled states and at the Fermi level can be too high.", "The remaining notes are on the crystal's structure and ground state.", "Sm is calculated as trivalent, with its 4f electrons held in the core, so their moment and levels are left out. Its PAW file is pslibrary's, regenerated with an added f projector that was set by agreement with VASP."], "structure": {"cell": {"a": 6.706}, "sites": [["Sm", "2a", 0, 0, 0], ["Pd", "6c", 0.25, 0, 0.5], ["S", "8e", 0.25, 0.25, 0.25]], "relaxed_in": "r²SCAN", "starting_structure": "a calculated one from the Materials Project"}, "values": {"filled_shells": {"Sm 5d": {"electrons_per_atom": 1.8, "centre_eV": null, "lower_mark_eV": null, "upper_mark_eV": -1.9}, "Pd 4d": {"electrons_per_atom": 9.0, "centre_eV": -3.27, "lower_mark_eV": -5.9, "upper_mark_eV": -1.7}, "S 3p": {"electrons_per_atom": 4.5, "centre_eV": -4.38, "lower_mark_eV": -6.5, "upper_mark_eV": -1.7}}, "states_at_the_fermi_level_per_eV_per_atom": 0.43, "mean_states_per_eV_per_atom_in_ranges_from_the_fermi_level": {"−1.5 to 0 eV": 0.27, "−0.3 to 0 eV": 0.3, "0 to 0.3 eV": 0.25, "0 to 1.5 eV": 0.34}, "shares_at_the_fermi_level_percent": {"Pd 4d": 46, "S 3p": 36, "Sm 5d": 1, "the rest": 17}, "states_at_the_fermi_level_per_eV_per_atom_of_its_element": {"Sm 5d": 0.023, "Pd 4d": 0.53, "S 3p": 0.31}}, "ground_state": {"method": "r²SCAN", "program": "our DFT code", "energy_above_hull_meV_per_atom": 0, "magnetic_order_without_4f_moments": "none"}, "notes_on_the_results": {"notes": ["Part of Sm 5d lies far down, among the s bands, which pull its lower mark down to −13.4 eV, and can pull its centre too, which comes out at −5.04 eV, so neither is given as a value.", "Within 1.5 eV of the Fermi level the density of states, per eV and atom and averaged over about 0.1 eV, is highest (1.16) at the lower end of that range. Within 1.5 eV of the Fermi level it is lowest (0.022) at −0.90 eV."]}, "run_times": {"this_property": ["Our DFT code, r²SCAN single point with density of states (16 atoms, 6×6×6 k-mesh, 10×10×10 k-mesh for the density of states): 19 s on 16 vCPUs (AMD EPYC)."]}}